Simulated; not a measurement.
{"formula": "BaCO3", "space_group": "Pnma", "property": "the formation energy and the cohesive energy", "method": {"name": "the RPA on formation and cohesion, starting from the crystal as relaxed in r²SCAN", "program": "VASP 6.6.1", "as_run": ["VASP calculated the energy by the RPA, with exact exchange, on r²SCAN's orbitals, for the structure that r²SCAN relaxed, and moved no atom."], "by_quantity": ["formation energy, cohesive energy: RPA"], "in_general": "Exact exchange plus correlation in the random-phase approximation (RPA), on r²SCAN's orbitals, for the relaxed crystal, its elements and most free atoms, without vibrations. It takes metals and magnets. In our tests it missed 41 measured formation enthalpies by 0.05 eV per atom on average, and r²SCAN by 0.07. Twelve light insulators' cohesive energies were 0.1 to 0.4 eV per atom below the measurements in Goldzak et al. (2022). VASP gives the exchange and correlation energies. In a second check, our DFT code repeats them for the crystal and most elements, but no free atom. Our own scripts combine and extrapolate runs with several cutoffs, k-meshes, boxes and frozen cores.", "caveats": ["In our tests the RPA bound most nonmagnetic oxides and fluorides too weakly, usually by under 0.1 eV per atom, and at worst by about 0.2.", "The error is judged from the changes with the k-mesh and from tests against a second program. The cohesive energy's error also has an allowance for the free atoms, which is largest, and partly a guess, for an open d shell. Both errors leave out the RPA's own error.", "The RPA's orbitals, r²SCAN's and not PBEsol's, were chosen here partly because they matched measured energies and volumes slightly better, in tests that may have included this crystal."]}, "notes": ["VASP calculated the energy by the RPA, with exact exchange, on r²SCAN's orbitals, for the structure that r²SCAN relaxed, and moved no atom.", "The error is judged from the changes with the k-mesh and from tests against a second program. The cohesive energy's error also has an allowance for the free atoms, which is largest, and partly a guess, for an open d shell. Both errors leave out the RPA's own error. Between two forms of one formula the elements cancel, which usually leaves an error of 0.01 to 0.025 eV per atom. The calculations went as far as 12 k-points for BaCO₃, with reduced cutoffs on the finest mesh."], "structure": {"cell": {"a": 6.396, "b": 5.332, "c": 8.948}, "sites": [["Ba", "4c", 0.2458, 0.25, 0.0838], ["C", "4c", 0.0823, 0.25, 0.7441], ["O", "4c", 0.0892, 0.25, 0.6001], ["O", "8d", 0.0825, 0.0406, 0.8163]], "relaxed_in": "r²SCAN", "starting_structure": "a measured one from the Crystallography Open Database"}, "values": {"formation_energy_by_the_RPA_in_eV_per_atom": -2.45, "cohesive_energy_by_the_RPA_in_eV_per_atom": 5.7}, "notes_on_the_results": {"notes": ["Formation energy by the RPA: −2.45 ± 0.03 eV per atom, from bcc Ba (space group Im-3m), graphite (space group P6_3/mmc) and O₂ molecules, whose energies were found beforehand. Solid Ba and C are as r²SCAN+rVV10 relaxed them.", "r²SCAN itself gives a formation energy of −2.450 eV per atom. In our tests the RPA bound most nonmagnetic oxides and fluorides too weakly, usually by under 0.1 eV per atom, and at worst by about 0.2.", "Cohesive energy by the RPA: 5.70 ± 0.05 eV per atom, from free atoms, without zero-point motion. For comparison, it gives 1.80 for bcc Ba, 7.10 for graphite and 2.46 for O₂ molecules, in eV per atom.", "r²SCAN itself gives a cohesive energy of 6.09 eV per atom. On the same structure as the RPA, exact exchange alone gives 3.8 eV per atom."], "on_the_method": {"uncertainty_of_the_calculation": {"formation energy": "0.03 eV per atom", "cohesive energy": "0.05 eV per atom"}}}, "run_times": {"this_calculation": ["Choice of k-meshes: 1 s on 4 vCPUs (Intel Xeon).", "VASP, r²SCAN ground state, 4 runs (20 atoms): from 41 s (4 k-points) to 4.8 min (6×6×6 k-mesh) on 16 vCPUs, summing to 7.4 min.", "VASP, RPA@r²SCAN total energy with its ground state (20 atoms, 4 k-points, 540 eV cutoff, all bands, 360 eV response cutoff): 5.5 h on 32 vCPUs (Intel Xeon).", "VASP, RPA@r²SCAN total energy at reduced cutoffs with its ground state (20 atoms, 4 k-points, 400 eV cutoff, bands to 220 eV, 150 eV response cutoff): 12 min on 16 vCPUs (Intel Xeon).", "VASP, RPA@r²SCAN total energy at reduced cutoffs with its ground state, 2 runs (20 atoms, 400 eV cutoff, bands to 220 eV, 150 eV response cutoff): 10 min (6 k-points) and 30 min (12 k-points) on 32 vCPUs.", "Together these used 202 vCPU-hours."]}}